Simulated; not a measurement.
{"formula": "Rb2InPuCl6", "space_group": "P2_1/c", "property": "refractive index and optical absorption", "method": {"name": "r²SCAN+rVV10 by independent particles, moved to HSE06's gap, without excitons, local fields, phonons or spin–orbit coupling", "program": "dft", "known_error": "We have no test on magnets, and in our tests on 54 other crystals with direct gaps over 1.2 eV, it missed the refractive index measured below the gap by 3% on average."}, "notes": ["Spin–orbit coupling, which is left out, splits a partly filled f shell, and may change the gap and this spectrum markedly.", "The onsets share the error of HSE06's gap. We have no test on such magnets, and in our tests on four magnetic dioxides of actinides HSE06 missed the measured gap by 0.3 eV on average.", "The remaining notes are on the crystal's structure and ground state.", "A partly filled 5f shell has several states in r²SCAN, and a calculation can end in one that is up to 0.1 eV per atom above the lowest, with another gap and another ranking of the magnetic orders.", "r²SCAN puts the filled 5f levels of plutonium too high and the empty ones too low, so the real gap may be much wider than r²SCAN's, as it was by 1.5 to 2 eV in our tests of three dioxides.", "With spin–orbit coupling a gap in r²SCAN+rVV10 is usually too narrow, so it needn't be nearer the real one than the gap without.", "r²SCAN+rVV10 can choose the wrong magnetic order, or give one to a crystal that really has none."], "caution": "Some of these results are doubtful; see the notes after them.", "values": {"refractive_index_at_long_wavelengths": 1.71, "electronic_permittivity": 2.93, "refractive_index_at_589_nm": 1.74, "birefringence_at_long_wavelengths": 0.008, "birefringence_at_589_nm": 0.009, "abbe_number": 31, "onset_of_direct_absorption_at_1_per_μm_eV": 3.38, "onset_above_band_gap_eV": 0.34, "onset_of_direct_absorption_at_10_per_μm_eV": 4.42, "direct_absorption_at_589_nm_per_μm": 0, "efficiency_of_an_ideal_solar_cell_0.5_μm_thick_by_direct_absorption_percent": 1.0}, "structure": {"cell": {"a": 7.413, "b": 8.256, "c": 12.699, "beta": 122.34}, "sites": [["Rb", "4e", 0.209, 0.0863, 0.7478], ["In", "2a", 0, 0, 0], ["Pu", "2d", 0.5, 0, 0.5], ["Cl", "4e", 0.1491, 0.1704, 0.4504], ["Cl", "4e", 0.2715, 0.7164, 0.4335], ["Cl", "4e", 0.3927, 0.0508, 0.2629]], "relaxed_in": "r²SCAN+rVV10", "starting_structure": "a calculated one from the Alexandria database"}, "ground_state": {"method": "r²SCAN+rVV10", "program": "dft", "energy_above_hull_meV_per_atom": 56, "magnetic_order": "ferromagnetic", "kind_of_order_is_decided_in_this_method": false}, "notes_on_the_results": {"notes": ["Every transition is moved up by 2.01 eV, which makes the least direct gap 3.13 eV, as in HSE06. The band gap in HSE06 is 3.05 eV, and without phonons nothing is absorbed between the two.", "The transition across r²SCAN+rVV10's least direct gap, at Γ, is forbidden or nearly so: its Kane energy 2|p|²/m is under 0.01 eV. No transition at that point up to 3.0 eV higher has a mean Kane energy of 1 eV.", "The polarisations' onsets lie close together: their spread, from where one reaches 1 per μm to where all do, is 0.02 eV.", "Up to 10 eV, the mean ε₂, smoothed by 0.1 eV, has peaks of 0.48 at 4.4 eV, 2.9 at 6.6 eV, 1.4 at 7.7 eV and 3.9 at 8.7 eV.", "Sunlight (AM1.5G) offers 1.6 mA/cm² above the band gap of 3.05 eV, of which a film 500 nm thick on a mirror, with no reflection at its front, absorbs 0.4 by direct transitions. With only the radiative loss of a perfect absorber with that gap, a film's efficiency would be 1.0%. That is as uncertain as the absorption near the edge.", "The shift exceeds the gap that it corrects, so the strength of the absorption near the edge is uncertain. Where that absorption is strong, the index is uncertain too, even at long wavelengths. In a magnet one shift for all transitions is crude, and those within an ion's own shell, which colour many such crystals, are missing. With Pu, spin–orbit coupling could lower the edge by anything from almost nothing to about 1.2 eV, and no value from this spectrum is corrected for that. If p, d or f levels of Pu form a band edge, spin–orbit coupling mixes them, which can brighten a weak or forbidden transition, though not one that parity forbids. r²SCAN+rVV10 misplaces the f levels of Pu, so the transitions from or to them are unreliable.", "The remaining notes are on the crystal's structure and ground state.", "The ground state's moments on plutonium are the spins alone, without the orbital moments that spin–orbit coupling brings. The real moments on plutonium, and their order, may be quite different, or they may vanish.", "The magnetic order is undecided, since the lowest states are too close to rank with confidence. The spins lie 7.4 Å or more apart and hardly couple, so they would be paramagnetic at all but the lowest temperatures."]}, "run_times": {"this_property": ["HSE06 single point with band energies, 2 runs (20 atoms, 12 k-points, bands at 6 k-points, spin-polarised): 6.6 to 8.3 min each on 32 vCPUs (Intel Xeon).", "PBEsol+U single point, 2 runs (20 atoms, 4 k-points, spin-polarised): 27 s to 1.8 min each on 4 vCPUs (Intel Xeon).", "PBEsol+U search for the lowest filling of the orbitals (20 atoms, 4 k-points, spin-polarised, light settings): 3.2 min on 4 vCPUs (Intel Xeon).", "r²SCAN+rVV10 single point with independent-particle optics, 2 runs (20 atoms, 72 k-points, spin-polarised): 5.2 min (1 k-point for the optics, 57 empty bands) and 33 min (137 empty bands, k·p interpolation between the k-points) on 16 vCPUs (Intel Xeon).", "Together these used 18 vCPU-hours."]}}